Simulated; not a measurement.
{"formula": "CdZn3Se4", "space_group": "P-4m2", "property": "point defect", "of": {"defect": "Li on Zn's site", "site": ["Zn", "2f", 0.5, 0.5, 0.2616]}, "method": {"name": "HSE06 supercell at one k-point, with the atoms held where r²SCAN+rVV10 left them after a search in PBEsol, and corrected for its size", "program": "VASP 6.6.1, with our DFT code for the band gap and the permittivities, and pydefect 0.10.1 for the correction", "known_error": "Only two deep acceptors' levels were checked, which were 0.06 and 0.13 eV deeper than measured."}, "notes": ["Only the nearest neighbours are listed, so longer bonds may be left out.", "The remaining notes are on the crystal's structure and ground state.", "The gap in r²SCAN+rVV10 is typically 20 to 30% too narrow, by our tests."], "caution": "Some of these results are doubtful; see the notes after them.", "structure": {"cell": {"a": 4.051, "c": 11.604}, "sites": [["Cd", "1a", 0, 0, 0], ["Zn", "1d", 0, 0, 0.5], ["Zn", "2f", 0.5, 0.5, 0.2616], ["Se", "2g", 0, 0.5, 0.1432], ["Se", "2g", 0, 0.5, 0.6192]], "relaxed_in": "r²SCAN+rVV10", "starting_structure": "a calculated one from the Alexandria database"}, "values": {"host_band_gap_eV": 2.11, "stable_charges": [0, -1], "transition_levels": [{"charges": "0/-1", "above_valence_band_eV": null, "below_conduction_band_eV": null}]}, "ground_state": {"method": "r²SCAN+rVV10", "program": "our DFT code", "energy_above_hull_meV_per_atom": 10, "magnetic_order": "none"}, "notes_on_the_results": {"notes": ["Charges from +1 to −1 were calculated, in a supercell of 64 atoms whose images lie 11.5 Å apart. There, at one mean-value k-point, away from Γ, VASP relaxed eight defect structures with PBEsol, and then, with r²SCAN+rVV10, the best at each charge that the defect held. A relaxation stops, often at its first step in the second functional, once it is predicted to gain under 4 meV more in the first or 8 meV in the second, and that gain is counted. One that runs out of steps may have up to 50 meV left. The size correction (after Kumagai and Oba) uses a static permittivity of 9.5 to 9.6 by axis. Of two sites it is on the one that is lowest at a charge of −1, by 0.02 eV in PBEsol. Its other charges were started only there, and on another site its levels may differ.", "VASP then ran HSE06 on three of the defect's structures and on the perfect cell, with the atoms held. Those are the states that were stable in r²SCAN or might become so, and the hybrid hasn't tested any other charge. The valence-band top is the perfect cell's highest level, moved by r²SCAN's step from its k-point to the true top, and the gap of 2.1 eV is HSE06's by our DFT code.", "A carrier is widely spread in the hybrid. In so small a cell its exchange with itself and the size correction then make its level too deep, so that isn't settled. In our tests such acceptors came out 0.15 to 0.35 eV deeper than measured.", "As the Fermi level rises through the gap, the defect's charge goes from 0 to −1. (0/−1) isn't settled, and came out 0.17 eV above the valence-band top and 1.93 eV below the conduction-band bottom. No positive state was found to be stable in the gap (though the crossing (+1/0) lies only 0.18 eV inside the valence band).", "Counting from the valence-band top, the study from r²SCAN+rVV10's energies, in the same gap, has (0/−1) shallow, about 0.096 eV from the valence-band top by a hydrogen-like model.", "At a charge of −1, it has 4 Se at 2.47 Å, where Zn had 4 Se at 2.45 Å. At a charge of 0, with one unpaired electron, it has 4 Se at 2.47 Å, where Zn had 4 Se at 2.45 Å.", "At a charge of 0 a carrier has a wide orbital, which in so small a cell gains up to 0.09 eV too much by exchange with itself, so it may be bound that much less."]}, "run_times": {"this_property": ["Our DFT code, r²SCAN single point, 2 runs (8 atoms): 9 s (50 k-points) and 14 s (196 k-points) on 4 vCPUs (AMD EPYC).", "Our DFT code, r²SCAN single point with band energies, 3 runs (8 atoms): from 7 s (50 k-points, bands at 3 k-points) to 16 s (50 k-points, bands at 58 k-points) on 4 vCPUs (AMD EPYC), summing to 33 s.", "Our DFT code, HSE06 single point (8 atoms, 50 k-points): 25 s on 16 vCPUs (AMD EPYC).", "Our DFT code, r²SCAN DFPT Γ-point phonons, permittivity and Born charges with their ground state (8 atoms, 100 k-points, 324-point k-mesh for the density and further k-points of its own for the field's response): 54 s on 16 vCPUs (AMD EPYC).", "pydefect, finite-size charge corrections, 9 runs: 2 to 3 s each on 4 vCPUs, summing to 24 s.", "Its runs, timed or not, include those on the perfect crystal, and the semilocal search for the defect's structures."]}}